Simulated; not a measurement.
{"film": "amorphous In–Ga oxide (In:Ga = 1:2)", "defect": "one added H", "method": "Plane-wave PAW DFT in VASP 6.6.1, with the potentials In_d, Ga_d_GW, Zn, O and H, at 450 eV, in a periodic amorphous cell of about 72 metal atoms, made self-consistent at the one k-point (¼, ¼, ¼). Each run begins with a rough one in PBEsol, which in a charged cell gives a BRMIX warning, as it starts from neutral atoms. Every run is a single point at a structure that r²SCAN relaxed in our DFT code, in a cell that a learned potential had quenched. A defect's structure is a minimum from a search about one site. It needn't be the lowest there, nor its charge the stable one. The cell has one defect for about 100 O, and a uniform background cancels any charge. Its O are matched to the perfect film's by the least movement, which also names any vacant site, and a distance from the defect is from the nearest of that site and its H. r²SCAN and LAK are meta-GGAs, and HSE06 is a screened hybrid. A quadrupole coupling, as NMR sees it, is C_Q = eQV_zz/h, where V_zz is the largest principal value in size of the electric field gradient at the nucleus, with the atoms at rest and no spin. η is that tensor's asymmetry, from 0 to 1, and near 1 the sign of C_Q means little. Q is 2.85783 for ²H, −25.58 for ¹⁷O, 772 for ¹¹⁵In, 107 for ⁷¹Ga and 122 for ⁶⁷Zn, in mb (Pyykkö, Mol. Phys. 116, 1328, 2018), the last good to 8%. The cores are frozen, so their polarisation is left out. The atoms described are any H, any hydroxyl's O, the nearest metal to any H on metal and, where electrons are trapped, the nearby metal or pair of metals whose spheres gain most s electrons in r²SCAN. Beside an H, those must also match the metals that hold the electrons in our DFT code. If that leaves no O or no metal, the most changed one is added, which is that within 4 Å whose 1s level the defect moves most, up or down. In, Ga and Zn count as bonded to O within 2.65, 2.35 and 2.5 Å, and to H within 2.45, 2.2 and 2.25, and H to O within 1.3.", "film's_making": "The film is modelled by 8 cubic, periodic and stoichiometric cells of 180 atoms, with no surface and no hydrogen of their own. A learned potential cooled each from a melt, at 10 K/ps from 1,900 to 700 K, at no pressure. r²SCAN relaxed the cells to zero pressure, though a cube keeps a shear stress of about 1 GPa, and aged them: it put a vacancy (neutral, and +2) or a proton at each O, or a hydride beside each metal atom, relaxed, undid that and relaxed again, and kept any form that was over 0.04 eV lower with no O–O or metal–metal bond. A wider search can still find lower ones. A sputtered or ALD film isn't made so, and its structure may differ.", "known_errors": "Against PySCF's r²SCAN with all electrons in 11 small molecules, the gradients at In, Ga and Zn were on average 10 to 12% too small with the usual potentials, and 2 to 4% with semicore ones, which free the next s and p shells. With either they were about 4% too small at O, and 3% too large at H. In four cells of amorphous InGaZnO₄, semicore potentials raised In's by 10%, Ga's by 9% and Zn's by 4%. No value here is corrected for that. In five defects' cells with the usual potentials, a cutoff of 600 eV or four k-points moved an element's in r²SCAN by under 1% on average. No larger cell was tried, and no second code has repeated a film.", "lab_check": "Against seven measured couplings of Zn, Ga and O in crystalline oxides and hydroxides, r²SCAN's median miss was 20%, which misses our bar of 15%, LAK's 20% and HSE06's 18%. r²SCAN's were 20 to 26% too small at three Ga, 43% at the one Zn, and up to 17% too large at three O. With semicore potentials, which we tried afterwards, its median miss was 18%. We found none at In or H, or in a film.", "series": "Quadrupole couplings: added H atoms in amorphous In–Ga oxide (In:Ga = 1:2)", "cell": {"name": "cell 6, site 135", "atoms_with_no_defect": "In24 Ga48 O108", "side_Å": 13.07, "film's_density_g/cm³": 5.82}, "charge": "+1", "hydrogen_is": "a hydroxyl", "atoms_within_4_Å_of_the_defect_or_described_below,_by_their_numbers_in_this_cell,_xyz_in_Å": "H 180: 0.00 0.00 0.00; O 135: -0.39 0.56 0.73; O 151: 0.60 -0.61 -1.34; Ga 69: -0.92 -1.67 -1.42; Ga 31: -1.03 -0.29 2.24; In 5: 0.54 2.51 0.30; O 130: -0.88 -2.55 0.23; Ga 30: 2.10 -0.28 1.95; O 72: 2.27 1.47 1.26; O 158: -2.41 -0.57 -1.70; O 105: 0.58 -0.87 2.87; O 95: 0.96 2.44 -1.81; In 18: 1.22 0.71 -2.94; In 11: 2.59 -1.50 -1.32; O 163: 2.82 -1.54 0.87; O 123: -1.40 3.16 -0.23; O 108: -2.54 -1.39 2.11; Ga 26: 0.59 -3.64 0.66; O 172: -2.77 1.83 1.87; O 109: 1.52 -3.38 -1.06; O 87: 3.25 0.35 -2.05; O 143: -0.13 3.23 2.19", "about_this_form": ["The film doesn't go back once this defect is undone, so its changes include a lasting rearrangement."], "nuclei": [{"nucleus": "²H of atom 180", "is": "a hydroxyl's H", "neighbours_(and_how_many_O_each_metal_has)": "nearest O at 1.003 and 1.59 Å; its O has Ga at 1.85 Å (4 O), In at 2.20 Å (6 O)", "C_Q_MHz": {"r²SCAN": 0.185, "LAK": 0.182, "HSE06": 0.185}, "η": {"r²SCAN": 0.1, "LAK": 0.11, "HSE06": 0.1}}, {"nucleus": "¹⁷O of atom 135", "is": "a hydroxyl's O", "neighbours_(and_how_many_O_each_metal_has)": "Ga at 1.85 Å (4 O), In at 2.20 Å (6 O); H at 1.003 Å", "from_the_defect_Å": 1.0, "in_the_perfect_film": "Ga at 1.85 Å (4 O), Ga at 1.92 Å (4 O), Ga at 1.94 Å (5 O)", "moved_from_there_Å": 1.08, "in_the_perfect_film_in_r²SCAN": {"C_Q_MHz": 4.31, "η": 0.59}, "C_Q_MHz": {"r²SCAN": 6.49, "LAK": 6.33, "HSE06": 6.65}, "η": {"r²SCAN": 0.67, "LAK": 0.72, "HSE06": 0.65}}, {"nucleus": "¹¹⁵In of atom 5", "is": "the most changed metal within 4 Å", "neighbours": "O at 2.12, 2.12, 2.15, 2.20, 2.23 and 2.38 Å; nearest metal Ga at 3.07 Å", "from_the_defect_Å": 2.59, "in_the_perfect_film": "O at 2.11, 2.12, 2.17, 2.21 and 2.31 Å; nearest metal Ga at 3.06 Å", "moved_from_there_Å": 0.09, "in_the_perfect_film_in_r²SCAN": {"C_Q_MHz": 336, "η": 0.73}, "C_Q_MHz": {"r²SCAN": 178, "LAK": 178, "HSE06": 189}, "η": {"r²SCAN": 0.71, "LAK": 0.7, "HSE06": 0.72}}], "other_atoms_within_4_Å": {"columns": "the atom (and its neighbours), its distance from the defect in Å, C_Q in MHz in the perfect film in r²SCAN, the same here in r²SCAN, LAK and HSE06, and η here in r²SCAN", "rows": ["O 151 (In2Ga) 1.59 -4.05 -3.73 -3.54 -3.89 0.50", "Ga 69 (4 O) 2.38 19.5 9.0 8.9 9.3 0.74", "Ga 31 (4 O) 2.48 22.0 24.3 24.3 25.0 0.50", "O 130 (Ga3) 2.71 -4.84 5.03 4.75 5.21 0.81", "Ga 30 (4 O) 2.88 -16.4 17.8 17.8 18.3 0.66", "O 72 (InGa2) 2.98 6.24 5.67 5.27 5.94 0.18", "O 158 (InGa2) 3.01 5.02 5.07 4.74 5.25 0.74", "O 105 (InGa2) 3.06 4.99 4.27 3.94 4.49 0.34", "O 95 (In2Ga) 3.18 5.46 5.69 5.28 5.92 0.15", "In 18 (6 O) 3.26 175 159 157 166 0.86", "In 11 (6 O) 3.27 183 195 192 206 0.27", "O 163 (InGa2) 3.33 5.38 5.57 5.24 5.78 0.64", "O 123 (In2Ga, was In2Ga2) 3.47 -2.40 4.96 4.55 5.19 0.78", "O 108 (InGa2) 3.58 4.74 5.01 4.56 5.31 0.52", "Ga 26 (4 O) 3.75 -27.6 -28.7 -28.7 -30.2 0.77", "O 172 (InGa2) 3.81 -5.41 -5.99 -5.78 -6.12 0.41", "O 109 (In2Ga2) 3.85 -2.50 -2.41 -2.32 -2.45 0.85", "O 87 (In2Ga) 3.86 -4.25 -4.77 -4.49 -4.99 0.59", "O 143 (In3) 3.90 5.79 5.58 5.16 5.86 0.71"]}, "run_times": ["r²SCAN ground state, with core levels and field gradients, in VASP, 2 runs (180 to 181 atoms): 615 to 742 s each on 16 vCPUs (AMD EPYC, Intel Xeon).", "LAK ground state, with core levels and field gradients, in VASP (181 atoms): 721 s on 16 vCPUs (Intel Xeon).", "HSE06 ground state, with core levels and field gradients, in VASP (181 atoms): 3,271 s on 16 vCPUs (Intel Xeon)."]}